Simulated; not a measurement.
{"subject": "A step of wet etching: the Ge–Ge bond of Ge(GeH₃)(OH)F–GeH₃, attacked in water by HF, with 3 further water molecules", "context": "The cluster is a free molecule that stands for one site of germanium, with no lattice to hold it. The etchant is met in dilute HF. Clusters and etchants are crossed systematically, so this needn't be a workable etch, and one step's rate isn't a film's etch rate.", "cluster_smiles": "[OH][Ge:1]([F])([GeH3])[GeH3:2]", "etchant_smiles": "[FH:3]", "numbered_atoms": "1 is the centre, 2 leaves it, and 3 or an atom like it attacks. Protons on N, O, S and halogens are free to move, so the names are of the starting forms.", "total_charge": 0, "method": {"search": "A learned potential (OrbMol-v2), with a correction for the solvent that we fitted to DFT, searched at random for the complexes, intermediates and saddles, with protons passing directly or by way of the other molecules. It kept only paths on which the named etchant breaks the named bond, though a water may bind the centre too, and which leave the cluster's other bonds whole. So an attack by another of the molecules, on another bond or on a capping group may be faster. Most of that search ran on a quicker network that we taught to copy the potential, which then refined the lowest. All structures are closed shells, so no path by way of radicals, or of the solid's own electrons and holes, was searched.", "structures_and_vibrations": "B3LYP-D4 in PySCF, in a C-PCM continuum of water with SMD's radii (but at least 2 Å for metals), then converged the lowest candidates, followed each saddle downhill to both its ends by relaxations in short steps, and gave the vibrations, by differences of its forces. Its basis is def2-SVP on H to F, and def2-TZVP on heavier atoms without the main groups' f functions, with diffuse functions on N, chalcogens and halogens. Every structure, vibration and energy here is from DFT or beyond. ", "energies": "Final energies are single points by PySCF, in the def2-TZVPD basis with density fitting, in SMD's continuum of water at 25 °C, with SMD18's radii for Br and I and at least 2 Å for each metal. Elements past Kr have def2's scalar-relativistic core potentials, and there is no other relativity, no spin–orbit coupling and no counterpoise correction. The second continuum is C-PCM, with 1.2 times the van der Waals radii (1.32 Å for H, and at least 2.4 Å for metals) and no surface tensions. The values in a vacuum are on the same structures. There most ions with two or more negative charges don't bind their last electrons, which only the basis holds in. CCSD(T) is a composite estimate of its basis limit in a vacuum, with ωB97M-V's solvation energy added: Hartree–Fock in quadruple zeta, MP2's correlation extrapolated from triple and quadruple zeta (both by PySCF), and Psi4's DLPNO-CCSD(T) less its local MP2 in triple zeta, with its normal cut-offs, but for a tight one on pairs and looser ones on triples. The bases are jun-cc-pV(n+d)Z for H, B to F and Al to Cl, cc-pwCVnZ for the d block, and aug-cc-pwCVnZ less its highest diffuse shell for the heavier p block, with core potentials from Cu on. The d block's outer cores and the heavier p block's d shells are correlated, and other cores are frozen. On 14 small reactions of ours, the local approximation was 0.014 eV (0.6% of their mean size) from canonical CCSD(T) on average, and at most 0.04 eV (3%), and bound every complex a little too weakly.", "charges_and_bond_orders": "Charges, Wiberg's bond orders (both in intrinsic atomic orbitals) and frontier levels are ωB97M-V's in SMD. Atoms are numbered by their lines in that point's own structure, and angles are in degrees.", "free_energies": "A free energy adds to each method's energy the zero-point and thermal terms of a rigid rotor and harmonic oscillator, with Grimme's free-rotor entropy for soft modes, at 1 mol/L. Each state is the lowest arrangement that was found for it, with no symmetry number or entropy of conformers, so values are for one bond. Changes of conformer and of hydrogen bonds, the moves of protons away from an intermediate's centre or within the reactants' and products' complexes, and a metal's uptake of water are all taken to be fast.", "barriers_and_rates": "The barrier is the largest rise in free energy along the path, from the separate reactants, their complex, or any intermediate that is reached before that rise's top. B3LYP-D4, with estimated thermal terms, judges which minima off the path are so reached. But where such a minimum seemed deep enough to raise the barrier, and its way in lay within about 30 kJ/mol of that top, ωB97M-V at 25 °C settles it for all methods. Every method's barrier is along the path that is lowest by ωB97M-V, which needn't be its own lowest. Rates are Eyring's, with no tunnelling or recrossing. The continuum is that of pure water at 25 °C at every temperature, which is a rough stand-in for a hot or concentrated bath, and its own entropy is counted in the energy. Bringing molecules together costs a gas's entropy here, so a barrier from the separate reactants probably grows too fast with temperature, by roughly 15 kJ/mol in 100 K, and these rates give no reliable activation energy."}, "known_errors": "These calculations missed their check against measurements, in every method. On 31 measured rates of molecules in water, ωB97M-V's barriers are 13 kJ/mol (17%) off on average, which is over a hundredfold in rate. It orders 49 of 53 clearly different pairs of molecules' rates rightly, but its differences are about as far off as the measured ones are large. Against 19 etch rates of Si, Ge and their compounds, each taken as one site's barrier, it's 27 kJ/mol (30%) off, and orders only 16 of 21 clear pairs rightly, so it doesn't predict selectivities. Its 22 activation energies are 30 kJ/mol (51%) too low on average. No molecule tested an oxidation, fluoride's attack on Si, or any bond of Si or Ge but Si–O, and nothing tested HfO₂, ZrO₂, a low-k film or any III–V compound but AlN. For bonds of Ge, ωB97M-V rightly makes SiGe slower than Si in TMAH, but with a barrier 40 kJ/mol (46%) too high. That of Ge in H₂O₂ is 57 (83%) too high, which wrongly makes it slower than Si there, though it really etches far faster. In our own tests, three new searches in place of the one, with an earlier and less thorough way of following them up, moved 102 barriers by 4 kJ/mol (6%) on average, 13 of them by over 10, and by at most 26. Converging and vibrating the structures again in a triple-zeta basis on every atom moved 21 smaller cases' barriers by 1.2 kJ/mol (1.4%) on average, and by at most 4. The forces leave out the grid's response. Adding it, on a finer grid, moved 34 structures' free energies by 0.3 kJ/mol on average (0.4% of a typical barrier), and by at most 3.", "separate_reactants": {"about": "The zero of every level is the cluster alone at 1 mol/L, and the etchant together with its waters at 1 mol/L, each in the continuum.", "cluster": {"centre": "Ge2", "centre's_charge": 0.97, "centre's_neighbours": [{"atoms": "Ge2–Ge5", "group": "GeH₃, which leaves", "length_ang": 2.445, "bond_order": 0.94, "charge": 0.29}, {"atoms": "Ge2–O1", "group": "OH", "length_ang": 1.816, "bond_order": 0.78, "charge": -0.88, "hydrogen_bonds_accepted": 0, "angle_from_the_leaving_atom": 106}, {"atoms": "Ge2–F3", "group": "F", "length_ang": 1.824, "bond_order": 0.57, "charge": -0.61, "hydrogen_bonds_accepted": 0, "angle_from_the_leaving_atom": 105}, {"atoms": "Ge2–Ge4", "group": "GeH₃", "length_ang": 2.45, "bond_order": 0.93, "charge": 0.27, "angle_from_the_leaving_atom": 126}], "highest_filled_eV": -9.304, "lowest_empty_eV": 0.899}, "etchant_with_its_waters": {"molecules": "HF + 3 H₂O", "highest_filled_eV": -11.694}}, "mechanism": "associative: the centre takes a new group, and the bond breaks afterwards", "lowest_path_found": [{"point": "the reactants' complex", "molecules": "Ge₃H₇OF + HF + 3 H₂O", "free_energy_at_25_C_kJ_per_mol": {"ωB97M-V": 21.9, "PBE0-D3(BJ)": 17.0, "r²SCAN-D4": 16.3, "LC-ωPBE-D3(BJ)": 22.4, "ωB97M-V in C-PCM": 26.1}, "energy_without_thermal_terms_by_ωB97M-V_kJ_per_mol": -36.0, "centre": "Ge2", "centre's_charge": 0.94, "centre's_neighbours": [{"atoms": "Ge2–Ge5", "group": "GeH₃, which leaves", "length_ang": 2.445, "bond_order": 0.94, "charge": 0.3}, {"atoms": "Ge2–O1", "group": "OH", "length_ang": 1.81, "bond_order": 0.79, "charge": -0.84, "hydrogen_bonds_accepted": 1, "angle_from_the_leaving_atom": 106}, {"atoms": "Ge2–F3", "group": "F", "length_ang": 1.847, "bond_order": 0.54, "charge": -0.58, "hydrogen_bonds_accepted": 1, "angle_from_the_leaving_atom": 104}, {"atoms": "Ge2–Ge4", "group": "GeH₃", "length_ang": 2.45, "bond_order": 0.93, "charge": 0.29, "angle_from_the_leaving_atom": 128}], "imaginary_modes_counted_as_real_per_cm": ["30i"]}, {"point": "saddle 1", "what": "Between the two ends of its descents, Ge2–F6 forms and H17 moves from F6 to O8.", "unstable_mode_per_cm": "127i", "that_mode_mostly_changes": ["Ge2–F6", "F6–H17", "O8–H17"], "free_energy_at_25_C_kJ_per_mol": {"ωB97M-V": 29.6, "PBE0-D3(BJ)": 30.5, "r²SCAN-D4": 24.5, "LC-ωPBE-D3(BJ)": 30.4, "ωB97M-V in C-PCM": 30.1}, "energy_without_thermal_terms_by_ωB97M-V_kJ_per_mol": -22.3, "note": "By ωB97M-V, with the thermal terms, it lies under a neighbouring minimum, and so is no barrier from that side.", "centre": "Ge2", "centre's_charge": 0.97, "centre's_neighbours": [{"atoms": "Ge2–Ge5", "group": "GeH₃, which leaves", "length_ang": 2.443, "bond_order": 0.93, "charge": 0.28}, {"atoms": "Ge2–O1", "group": "OH", "length_ang": 1.839, "bond_order": 0.71, "charge": -0.83, "hydrogen_bonds_accepted": 1, "angle_from_the_leaving_atom": 113}, {"atoms": "Ge2–F3", "group": "F", "length_ang": 1.856, "bond_order": 0.52, "charge": -0.64, "hydrogen_bonds_accepted": 0, "angle_from_the_leaving_atom": 101}, {"atoms": "Ge2–Ge4", "group": "GeH₃", "length_ang": 2.447, "bond_order": 0.93, "charge": 0.27, "angle_from_the_leaving_atom": 128}, {"atoms": "Ge2–F6", "group": "F", "length_ang": 2.438, "bond_order": 0.14, "charge": -0.62, "hydrogen_bonds_accepted": 1, "angle_from_the_leaving_atom": 79}], "other_changing_bonds": [{"atoms": "F6–H17", "length_ang": 1.169, "bond_order": 0.38}, {"atoms": "O8–H17", "length_ang": 1.179, "bond_order": 0.45}]}, {"point": "intermediate 1", "what": "an adduct", "molecules": "Ge₃H₇OF₂⁻ + H₃O⁺ + 2 H₂O", "free_energy_at_25_C_kJ_per_mol": {"ωB97M-V": 35.0, "PBE0-D3(BJ)": 36.0, "r²SCAN-D4": 27.9, "LC-ωPBE-D3(BJ)": 36.2, "ωB97M-V in C-PCM": 36.2}, "energy_without_thermal_terms_by_ωB97M-V_kJ_per_mol": -23.7, "centre": "Ge2", "centre's_charge": 0.99, "centre's_neighbours": [{"atoms": "Ge2–Ge5", "group": "GeH₃, which leaves", "length_ang": 2.443, "bond_order": 0.93, "charge": 0.25}, {"atoms": "Ge2–O1", "group": "OH", "length_ang": 1.848, "bond_order": 0.69, "charge": -0.83, "hydrogen_bonds_accepted": 1, "angle_from_the_leaving_atom": 114}, {"atoms": "Ge2–F3", "group": "F", "length_ang": 1.909, "bond_order": 0.45, "charge": -0.68, "hydrogen_bonds_accepted": 0, "angle_from_the_leaving_atom": 96}, {"atoms": "Ge2–Ge4", "group": "GeH₃", "length_ang": 2.441, "bond_order": 0.93, "charge": 0.27, "angle_from_the_leaving_atom": 129}, {"atoms": "Ge2–F6", "group": "F", "length_ang": 2.114, "bond_order": 0.28, "charge": -0.64, "hydrogen_bonds_accepted": 1, "angle_from_the_leaving_atom": 88}]}, {"point": "saddle 2", "what": "Between the two ends of its descents, Ge2–Ge5 breaks.", "unstable_mode_per_cm": "45i", "that_mode_mostly_changes": ["Ge2–Ge5"], "free_energy_at_25_C_kJ_per_mol": {"ωB97M-V": 138.6, "PBE0-D3(BJ)": 140.8, "r²SCAN-D4": 131.9, "LC-ωPBE-D3(BJ)": 158.2, "ωB97M-V in C-PCM": 150.1}, "energy_without_thermal_terms_by_ωB97M-V_kJ_per_mol": 84.4, "centre": "Ge2", "centre's_charge": 1.4, "centre's_neighbours": [{"atoms": "Ge2–Ge5", "group": "GeH₃, which leaves", "length_ang": 3.68, "bond_order": 0.07, "charge": -0.37}, {"atoms": "Ge2–O1", "group": "OH", "length_ang": 1.801, "bond_order": 0.75, "charge": -0.81, "hydrogen_bonds_accepted": 1, "angle_from_the_leaving_atom": 64}, {"atoms": "Ge2–F3", "group": "F", "length_ang": 1.784, "bond_order": 0.61, "charge": -0.58, "hydrogen_bonds_accepted": 0, "angle_from_the_leaving_atom": 78}, {"atoms": "Ge2–Ge4", "group": "GeH₃", "length_ang": 2.449, "bond_order": 0.9, "charge": 0.35, "angle_from_the_leaving_atom": 87}, {"atoms": "Ge2–F6", "group": "F", "length_ang": 1.795, "bond_order": 0.6, "charge": -0.57, "hydrogen_bonds_accepted": 1, "angle_from_the_leaving_atom": 158}], "other_imaginary_modes_counted_as_real_per_cm": ["25i"]}, {"point": "intermediate 2", "what": "an intermediate with the bond broken and a new group on the centre", "molecules": "Ge₂H₄OF₂ + GeH₃⁻ + H₃O⁺ + 2 H₂O", "free_energy_at_25_C_kJ_per_mol": {"ωB97M-V": 128.4, "PBE0-D3(BJ)": 128.5, "r²SCAN-D4": 120.4, "LC-ωPBE-D3(BJ)": 144.4, "ωB97M-V in C-PCM": 140.5}, "energy_without_thermal_terms_by_ωB97M-V_kJ_per_mol": 77.5, "centre": "Ge2", "centre's_charge": 1.44, "centre's_neighbours": [{"atoms": "Ge2–Ge5", "group": "GeH₃, which leaves", "length_ang": 4.299, "bond_order": 0, "charge": -0.32}, {"atoms": "Ge2–O1", "group": "OH", "length_ang": 1.786, "bond_order": 0.79, "charge": -0.82, "hydrogen_bonds_accepted": 1, "angle_from_the_leaving_atom": 57}, {"atoms": "Ge2–F3", "group": "F", "length_ang": 1.796, "bond_order": 0.59, "charge": -0.57, "hydrogen_bonds_accepted": 1, "angle_from_the_leaving_atom": 108}, {"atoms": "Ge2–Ge4", "group": "GeH₃", "length_ang": 2.451, "bond_order": 0.9, "charge": 0.34, "angle_from_the_leaving_atom": 71}, {"atoms": "Ge2–F6", "group": "F", "length_ang": 1.778, "bond_order": 0.63, "charge": -0.58, "hydrogen_bonds_accepted": 0, "angle_from_the_leaving_atom": 149}]}, {"point": "saddle 3", "what": "Between the two ends of its descents, H20 moves from O8 to Ge5.", "unstable_mode_per_cm": "720i", "that_mode_mostly_changes": ["O8–H20", "Ge5–H20"], "free_energy_at_25_C_kJ_per_mol": {"ωB97M-V": 124.3, "PBE0-D3(BJ)": 123.5, "r²SCAN-D4": 113.4, "LC-ωPBE-D3(BJ)": 137.1, "ωB97M-V in C-PCM": 134.0}, "energy_without_thermal_terms_by_ωB97M-V_kJ_per_mol": 80.2, "note": "By ωB97M-V, with the thermal terms, it lies under a neighbouring minimum, and so is no barrier from that side.", "centre": "Ge2", "centre's_charge": 1.44, "centre's_neighbours": [{"atoms": "Ge2–Ge5", "group": "GeH₃, which leaves", "length_ang": 4.314, "bond_order": 0, "charge": -0.19}, {"atoms": "Ge2–O1", "group": "OH", "length_ang": 1.786, "bond_order": 0.79, "charge": -0.82, "hydrogen_bonds_accepted": 1, "angle_from_the_leaving_atom": 57}, {"atoms": "Ge2–F3", "group": "F", "length_ang": 1.796, "bond_order": 0.59, "charge": -0.57, "hydrogen_bonds_accepted": 1, "angle_from_the_leaving_atom": 106}, {"atoms": "Ge2–Ge4", "group": "GeH₃", "length_ang": 2.451, "bond_order": 0.9, "charge": 0.34, "angle_from_the_leaving_atom": 71}, {"atoms": "Ge2–F6", "group": "F", "length_ang": 1.779, "bond_order": 0.63, "charge": -0.58, "hydrogen_bonds_accepted": 0, "angle_from_the_leaving_atom": 151}], "other_changing_bonds": [{"atoms": "Ge5–H20", "length_ang": 1.942, "bond_order": 0.45}, {"atoms": "O8–H20", "length_ang": 1.166, "bond_order": 0.47}]}, {"point": "the products' complex", "molecules": "Ge₂H₄OF₂ + GeH₄ + 3 H₂O", "free_energy_at_25_C_kJ_per_mol": {"ωB97M-V": 0.7, "PBE0-D3(BJ)": 15.6, "r²SCAN-D4": 5.0, "LC-ωPBE-D3(BJ)": 5.3, "ωB97M-V in C-PCM": 10.5}, "energy_without_thermal_terms_by_ωB97M-V_kJ_per_mol": -49.0, "centre": "Ge2", "centre's_charge": 1.44, "centre's_neighbours": [{"atoms": "Ge2–Ge5", "group": "GeH₄, which leaves", "length_ang": 4.134, "bond_order": 0, "charge": 0.39}, {"atoms": "Ge2–O1", "group": "OH", "length_ang": 1.775, "bond_order": 0.81, "charge": -0.85, "hydrogen_bonds_accepted": 1}, {"atoms": "Ge2–F3", "group": "F", "length_ang": 1.784, "bond_order": 0.62, "charge": -0.59, "hydrogen_bonds_accepted": 0}, {"atoms": "Ge2–Ge4", "group": "GeH₃", "length_ang": 2.449, "bond_order": 0.9, "charge": 0.32}, {"atoms": "Ge2–F6", "group": "F", "length_ang": 1.784, "bond_order": 0.61, "charge": -0.58, "hydrogen_bonds_accepted": 0}]}], "barrier": {"at_25_C_kJ_per_mol": {"ωB97M-V": 138.6, "PBE0-D3(BJ)": 140.8, "r²SCAN-D4": 131.9, "LC-ωPBE-D3(BJ)": 158.2, "ωB97M-V in C-PCM": 150.1}, "range_over_the_methods_kJ_per_mol": 26.3, "that_range_as_percent_of_ωB97M-V's_barrier": 19, "by_ωB97M-V_it_runs": "from the separate reactants to saddle 2", "its_parts_by_ωB97M-V_kJ_per_mol": {"energy_in_a_vacuum": 101.6, "the_continuum": -17.2, "zero_point_energy": 3.3, "thermal_enthalpy": 0.1, "minus_T_times_entropy": 50.7}, "the_same_rise_by_the_structures'_B3LYP-D4_kJ_per_mol": 152.1}, "rates": [{"celsius": 25, "barrier_by_ωB97M-V_kJ_per_mol": 138.6, "log10_of_the_rate_per_second_with_1_mol_per_L_of_etchant": {"ωB97M-V": -11.5, "PBE0-D3(BJ)": -11.9, "r²SCAN-D4": -10.3, "LC-ωPBE-D3(BJ)": -14.9, "ωB97M-V in C-PCM": -13.5}, "log10_of_the_dilute_rate_constant_from_the_separate_reactants_by_ωB97M-V_L_per_mol_s": -11.5}, {"celsius": 80, "barrier_by_ωB97M-V_kJ_per_mol": 148.6, "log10_of_the_rate_per_second_with_1_mol_per_L_of_etchant": {"ωB97M-V": -9.1, "PBE0-D3(BJ)": -9.4, "r²SCAN-D4": -8.1, "LC-ωPBE-D3(BJ)": -12.0, "ωB97M-V in C-PCM": -10.8}}], "another_path": {"mechanism": "associative: the centre takes a new group, and the bond breaks afterwards", "points": ["the reactants' complex", {"point": "saddle 4", "what": "Between the two ends of its descents, Ge2–F6 forms, H19 moves from O7 to O1, H21 moves from O9 to O7 and H23 moves from F6 to O9.", "unstable_mode_per_cm": "394i", "that_mode_mostly_changes": ["O9–H21", "O7–H21"], "free_energy_at_25_C_kJ_per_mol": {"ωB97M-V": 42.3, "PBE0-D3(BJ)": 40.3, "r²SCAN-D4": 30.0, "LC-ωPBE-D3(BJ)": 41.3, "ωB97M-V in C-PCM": 53.1}, "energy_without_thermal_terms_by_ωB97M-V_kJ_per_mol": -15.0, "centre": "Ge2", "centre's_charge": 0.95, "centre's_neighbours": [{"atoms": "Ge2–Ge5", "group": "GeH₃, which leaves", "length_ang": 2.441, "bond_order": 0.94, "charge": 0.29}, {"atoms": "Ge2–O1", "group": "OH", "length_ang": 1.843, "bond_order": 0.71, "charge": -0.81, "hydrogen_bonds_accepted": 1, "angle_from_the_leaving_atom": 114}, {"atoms": "Ge2–F3", "group": "F", "length_ang": 1.86, "bond_order": 0.51, "charge": -0.65, "hydrogen_bonds_accepted": 0, "angle_from_the_leaving_atom": 101}, {"atoms": "Ge2–Ge4", "group": "GeH₃", "length_ang": 2.445, "bond_order": 0.94, "charge": 0.27, "angle_from_the_leaving_atom": 129}, {"atoms": "Ge2–F6", "group": "F", "length_ang": 2.437, "bond_order": 0.16, "charge": -0.67, "hydrogen_bonds_accepted": 2, "angle_from_the_leaving_atom": 79}], "other_changing_bonds": [{"atoms": "O1–H19", "length_ang": 1.528, "bond_order": 0.19}, {"atoms": "F6–H23", "length_ang": 1.461, "bond_order": 0.18}, {"atoms": "O7–H19", "length_ang": 1.033, "bond_order": 0.64}, {"atoms": "O7–H21", "length_ang": 1.152, "bond_order": 0.48}, {"atoms": "O9–H21", "length_ang": 1.276, "bond_order": 0.36}, {"atoms": "O9–H23", "length_ang": 1.028, "bond_order": 0.65}]}, {"point": "intermediate 3", "what": "an adduct", "molecules": "Ge₃H₈OF₂ + 3 H₂O", "free_energy_at_25_C_kJ_per_mol": {"ωB97M-V": 11.7, "PBE0-D3(BJ)": 22.3, "r²SCAN-D4": 15.5, "LC-ωPBE-D3(BJ)": 19.5, "ωB97M-V in C-PCM": 10.6}, "energy_without_thermal_terms_by_ωB97M-V_kJ_per_mol": -42.9, "centre": "Ge2", "centre's_charge": 0.98, "centre's_neighbours": [{"atoms": "Ge2–Ge5", "group": "GeH₃, which leaves", "length_ang": 2.451, "bond_order": 0.93, "charge": 0.28}, {"atoms": "Ge2–O1", "group": "OH₂", "length_ang": 2.503, "bond_order": 0.17, "charge": -0.76, "hydrogen_bonds_accepted": 0, "angle_from_the_leaving_atom": 84}, {"atoms": "Ge2–F3", "group": "F", "length_ang": 1.869, "bond_order": 0.51, "charge": -0.61, "hydrogen_bonds_accepted": 1, "angle_from_the_leaving_atom": 99}, {"atoms": "Ge2–Ge4", "group": "GeH₃", "length_ang": 2.445, "bond_order": 0.94, "charge": 0.3, "angle_from_the_leaving_atom": 130}, {"atoms": "Ge2–F6", "group": "F", "length_ang": 1.803, "bond_order": 0.6, "charge": -0.59, "hydrogen_bonds_accepted": 0, "angle_from_the_leaving_atom": 115}]}, {"point": "saddle 5", "what": "Between the two ends of its descents, Ge2–Ge5 breaks, H17 moves from O8 to O7 and H20 moves from O1 to O8.", "unstable_mode_per_cm": "62i", "that_mode_mostly_changes": ["Ge2–Ge5"], "free_energy_at_25_C_kJ_per_mol": {"ωB97M-V": 142.2, "PBE0-D3(BJ)": 141.6, "r²SCAN-D4": 133.9, "LC-ωPBE-D3(BJ)": 160.2, "ωB97M-V in C-PCM": 148.6}, "energy_without_thermal_terms_by_ωB97M-V_kJ_per_mol": 87.6, "centre": "Ge2", "centre's_charge": 1.39, "centre's_neighbours": [{"atoms": "Ge2–Ge5", "group": "GeH₃, which leaves", "length_ang": 3.585, "bond_order": 0.11, "charge": -0.37}, {"atoms": "Ge2–O1", "group": "OH", "length_ang": 1.794, "bond_order": 0.77, "charge": -0.82, "hydrogen_bonds_accepted": 1, "angle_from_the_leaving_atom": 69}, {"atoms": "Ge2–F3", "group": "F", "length_ang": 1.805, "bond_order": 0.57, "charge": -0.56, "hydrogen_bonds_accepted": 1, "angle_from_the_leaving_atom": 87}, {"atoms": "Ge2–Ge4", "group": "GeH₃", "length_ang": 2.447, "bond_order": 0.9, "charge": 0.34, "angle_from_the_leaving_atom": 79}, {"atoms": "Ge2–F6", "group": "F", "length_ang": 1.789, "bond_order": 0.61, "charge": -0.59, "hydrogen_bonds_accepted": 0, "angle_from_the_leaving_atom": 166}], "other_changing_bonds": [{"atoms": "O7–H17", "length_ang": 1.06, "bond_order": 0.59}, {"atoms": "O8–H17", "length_ang": 1.44, "bond_order": 0.24}]}, "intermediate 2", "saddle 3", "the products' complex"], "barrier_at_25_C_kJ_per_mol": {"ωB97M-V": 142.2, "PBE0-D3(BJ)": 141.6, "r²SCAN-D4": 133.9, "LC-ωPBE-D3(BJ)": 160.2, "ωB97M-V in C-PCM": 148.6}}, "other_minima": [{"point": "intermediate 4", "what": "an adduct", "molecules": "Ge₃H₉O₂F + HF + 2 H₂O", "free_energy_at_25_C_kJ_per_mol": {"ωB97M-V": 29.7, "PBE0-D3(BJ)": 33.5, "r²SCAN-D4": 28.9, "LC-ωPBE-D3(BJ)": 33.7, "ωB97M-V in C-PCM": 28.0}, "energy_without_thermal_terms_by_ωB97M-V_kJ_per_mol": -24.0, "centre": "Ge2", "centre's_charge": 0.93, "centre's_neighbours": [{"atoms": "Ge2–Ge5", "group": "GeH₃, which leaves", "length_ang": 2.444, "bond_order": 0.94, "charge": 0.3}, {"atoms": "Ge2–O1", "group": "OH₂", "length_ang": 2.484, "bond_order": 0.18, "charge": -0.76, "hydrogen_bonds_accepted": 0, "angle_from_the_leaving_atom": 82}, {"atoms": "Ge2–F3", "group": "F", "length_ang": 1.882, "bond_order": 0.49, "charge": -0.62, "hydrogen_bonds_accepted": 1, "angle_from_the_leaving_atom": 99}, {"atoms": "Ge2–Ge4", "group": "GeH₃", "length_ang": 2.447, "bond_order": 0.94, "charge": 0.29, "angle_from_the_leaving_atom": 131}, {"atoms": "Ge2–O8", "group": "OH", "length_ang": 1.855, "bond_order": 0.68, "charge": -0.78, "hydrogen_bonds_accepted": 1, "angle_from_the_leaving_atom": 112}]}], "net_reaction": {"about": "That bond's reaction with the neutral reagent, between separate molecules in the continuum with no explicit water, each at 1 mol/L but for water, which is pure. Against eight measured equilibria, ωB97M-V's net reactions are 28 kJ/mol (109%) too favourable for the four in which HF replaces a borate's OH, and 6 (47%) off on average for the rest. Against the NBS tables (Wagman et al., J. Phys. Chem. Ref. Data 11, Suppl. 2, 1982), ωB97M-V in SMD hydrates a lone HF 14 kJ/mol (43%) too weakly, and a water 4 kJ/mol (16%) too strongly, which by itself makes the side with HF too high.", "smiles": "F + [OH][Ge]([F])([GeH3])[GeH3] >> [GeH4] + [OH][Ge]([F])([F])[GeH3]", "free_energy_at_25_C_kJ_per_mol": {"ωB97M-V": -52.9, "PBE0-D3(BJ)": -39.0, "r²SCAN-D4": -53.5, "LC-ωPBE-D3(BJ)": -47.8, "CCSD(T)": -44.2, "ωB97M-V in C-PCM": -50.1}, "energy_without_thermal_terms_by_ωB97M-V_kJ_per_mol": -40.6}, "other_saddles_or_held_points": {"about": "These are the structures' own B3LYP-D4 energies, with no thermal terms, above the reactants' complex. None is on the paths above.", "list": [{"between": ["the reactants' complex", "an adduct"], "is_a_saddle": true, "energy_kJ_per_mol": 33.1, "changing_bonds_ang": ["O–H 1.17", "Ge–O 2.30", "F–H 1.39", "O–H 1.25", "O–H 1.05"]}, {"between": ["intermediate 4", "an adduct"], "is_a_saddle": true, "energy_kJ_per_mol": 96.3, "changing_bonds_ang": ["F–H 0.94", "O–H 2.75"]}, {"between": ["the reactants' complex", "intermediate 2"], "is_a_saddle": true, "energy_kJ_per_mol": 145.9, "changing_bonds_ang": ["Ge–Ge 3.71"]}]}, "starts_in_the_search": 8885, "series": ["Ge(GeH₃)–GeH₃, with OH or F on the centre, in which what changes is the number of F groups on the centre", "Ge(GeH₃)(OH)F–GeH₃ with each etchant"], "structures_ang": {"the separate cluster": ["O -1.990 0.228 -0.799", "Ge -0.209 0.213 -0.445", "F 0.471 0.876 -2.003", "Ge 0.641 -2.082 -0.338", "Ge 0.172 1.975 1.207", "H -2.267 -0.562 -1.291", "H 2.178 -2.042 -0.369", "H 0.099 -2.859 -1.550", "H 0.154 -2.727 0.970", "H -0.319 1.479 2.577", "H 1.679 2.272 1.261", "H -0.609 3.229 0.779"], "the reactants' complex": ["O -0.284 -0.895 0.745", "Ge 0.977 -0.655 -0.531", "F 0.422 0.922 -1.316", "Ge 3.127 -0.043 0.471", "Ge 0.533 -2.358 -2.229", "F -1.686 2.834 1.567", "O -0.005 0.983 2.694", "O -2.028 1.876 -0.595", "O -2.852 -0.634 -0.101", "H -0.179 -0.248 1.494", "H 2.891 1.131 1.437", "H 3.672 -1.263 1.231", "H 4.095 0.367 -0.650", "H 1.358 -2.032 -3.484", "H 0.938 -3.728 -1.663", "H -0.972 -2.326 -2.546", "H -1.845 2.422 0.618", "H -0.573 1.706 2.349", "H 0.903 1.312 2.597", "H -2.458 0.985 -0.458", "H -1.134 1.646 -0.933", "H -1.933 -0.841 0.211", "H -2.969 -1.160 -0.907"], "saddle 1": ["O -1.486 1.645 0.207", "Ge -0.241 1.027 1.410", "F -1.339 1.247 2.891", "Ge -0.075 -1.413 1.361", "Ge 1.520 2.650 1.891", "F 1.101 0.888 -0.621", "O -2.359 -0.056 -1.696", "O 0.169 -0.403 -2.346", "O 0.959 -2.933 -2.024", "H -2.191 2.120 0.676", "H -0.369 -1.950 2.775", "H -1.112 -1.975 0.373", "H 1.337 -1.844 0.930", "H 1.286 3.278 3.279", "H 2.881 1.933 1.876", "H 1.498 3.748 0.813", "H 0.654 0.239 -1.485", "H -2.126 0.556 -0.948", "H -2.739 -0.841 -1.273", "H 0.458 -1.354 -2.236", "H -0.822 -0.368 -2.172", "H 1.269 -3.036 -1.109", "H 1.727 -3.159 -2.572"], "intermediate 1": ["O -0.917 1.613 -1.082", "Ge -0.856 -0.210 -1.374", "F -0.604 0.109 -3.239", "Ge -3.034 -1.297 -1.559", "Ge 1.338 -1.217 -0.997", "F -1.179 -0.337 0.712", "O 0.918 2.646 0.572", "O 0.366 0.788 2.229", "O 2.467 -0.683 2.688", "H -0.892 2.051 -1.949", "H -2.986 -2.667 -0.856", "H -4.096 -0.420 -0.866", "H -3.432 -1.503 -3.034", "H 1.216 -2.411 -0.031", "H 1.941 -1.705 -2.329", "H 2.286 -0.174 -0.372", "H -0.299 0.265 1.617", "H 0.627 3.528 0.851", "H 0.242 2.337 -0.096", "H 0.662 1.586 1.650", "H 1.176 0.201 2.401", "H 2.259 -1.468 3.221", "H 2.795 -1.034 1.844"], "saddle 2": ["O 0.049 -1.448 -0.208", "Ge -0.183 -0.214 -1.500", "F -0.570 1.299 -0.637", "Ge 1.322 0.074 -3.411", "Ge 2.775 0.200 0.651", "F -1.866 -0.649 -1.947", "O -3.504 -0.132 0.348", "O -0.232 0.889 2.952", "O -1.545 -0.983 1.783", "H 0.966 -1.253 0.147", "H 2.233 -1.154 -3.377", "H 0.421 0.133 -4.648", "H 2.056 1.386 -3.128", "H 2.321 0.982 1.982", "H 3.331 1.509 -0.070", "H 4.182 -0.258 1.243", "H -3.159 -0.321 -0.546", "H -4.316 -0.659 0.429", "H -1.073 -0.205 2.263", "H 0.665 0.904 2.556", "H -0.592 1.776 2.789", "H -2.372 -0.623 1.294", "H -0.910 -1.254 1.034"], "intermediate 2": ["O 0.025 -1.806 0.900", "Ge -0.222 -1.847 -0.868", "F 1.410 -1.400 -1.472", "Ge -2.031 -0.654 -2.013", "Ge -1.617 1.356 1.636", "F -0.113 -3.591 -1.197", "O 2.341 -0.501 1.659", "O 1.436 1.733 0.762", "O 1.598 1.375 -1.798", "H -0.641 -1.222 1.328", "H -3.297 -1.021 -1.238", "H -1.645 0.820 -1.906", "H -2.009 -1.199 -3.443", "H -2.202 1.810 3.044", "H -2.932 1.645 0.793", "H -1.929 -0.204 1.852", "H 1.502 1.638 -0.254", "H 1.562 -1.074 1.458", "H 2.441 -0.526 2.624", "H 0.412 1.695 1.015", "H 1.842 0.875 1.160", "H 1.639 0.401 -1.864", "H 2.432 1.696 -2.176"], "saddle 3": ["O 0.679 -1.597 1.070", "Ge 0.481 -1.901 -0.679", "F 1.822 -0.930 -1.373", "Ge -1.641 -1.610 -1.871", "Ge -1.969 0.892 1.514", "F 1.250 -3.496 -0.842", "O 2.386 0.515 1.661", "O 0.685 2.214 0.589", "O 0.966 1.678 -1.983", "H -0.153 -1.249 1.457", "H -1.846 -0.097 -1.924", "H -1.408 -2.249 -3.242", "H -2.678 -2.343 -1.020", "H -3.257 0.760 0.612", "H -1.792 -0.655 1.850", "H -2.665 1.316 2.870", "H 0.781 2.055 -0.403", "H 2.478 0.600 2.623", "H 1.860 -0.308 1.521", "H -0.343 1.762 0.906", "H 1.372 1.617 1.032", "H 1.367 0.788 -1.945", "H 1.625 2.237 -2.424"], "the products' complex": ["O -0.208 -1.959 0.322", "Ge 0.112 -1.732 -1.410", "F 0.265 -3.415 -1.982", "Ge -1.298 -0.320 -2.828", "Ge 1.332 2.101 -0.459", "F 1.848 -1.320 -1.437", "O 1.579 -0.823 2.136", "O -2.128 -0.333 1.218", "O -0.387 0.954 2.888", "H -0.967 -1.381 0.635", "H -2.287 0.349 -1.870", "H -1.976 -1.272 -3.818", "H -0.350 0.673 -3.503", "H 1.701 2.196 -1.949", "H 1.035 3.509 0.087", "H 0.088 1.217 -0.293", "H 2.511 1.491 0.320", "H 2.227 -0.309 1.630", "H 1.038 -1.281 1.451", "H -2.346 0.265 0.486", "H -1.578 0.208 1.841", "H 0.371 0.344 2.704", "H -0.583 0.840 3.830"], "saddle 4": ["O -1.302 1.003 -0.226", "Ge 0.137 0.928 0.925", "F -0.006 2.726 1.381", "Ge 2.272 1.091 -0.255", "Ge -0.358 -0.133 3.066", "F 0.150 -1.424 0.289", "O -0.586 0.620 -2.646", "O -2.461 -1.513 0.079", "O 0.532 -1.476 -2.166", "H -1.888 0.218 -0.098", "H 2.926 -0.288 -0.431", "H 2.038 1.737 -1.635", "H 3.199 2.000 0.575", "H -1.654 -0.954 2.952", "H -0.524 0.948 4.152", "H 0.814 -1.057 3.439", "H -1.489 -1.657 0.213", "H 0.062 1.298 -2.906", "H -0.902 0.865 -1.694", "H -2.854 -1.637 0.957", "H -0.016 -0.368 -2.484", "H 1.484 -1.421 -2.343", "H 0.428 -1.507 -1.144"], "intermediate 3": ["O -1.505 1.134 -1.269", "Ge -0.584 -1.042 -0.443", "F 0.048 -2.499 0.542", "Ge -2.432 -2.017 -1.713", "Ge 1.557 -0.131 -1.214", "F -1.238 -0.282 1.056", "O 1.099 1.483 2.417", "O -0.329 2.849 0.483", "O 1.785 -1.223 2.306", "H -1.197 1.364 -2.160", "H -3.749 -1.562 -1.062", "H -2.342 -1.499 -3.157", "H -2.314 -3.550 -1.682", "H 1.893 1.164 -0.465", "H 2.646 -1.192 -0.982", "H 1.403 0.150 -2.720", "H 0.179 2.333 1.157", "H 1.333 0.528 2.324", "H 1.941 1.929 2.590", "H -1.091 1.804 -0.663", "H -0.985 3.349 0.992", "H 2.673 -1.321 1.932", "H 1.212 -1.770 1.731"], "saddle 5": ["O -1.202 1.153 -0.674", "Ge -1.799 -0.507 -0.342", "F -1.027 -0.965 1.224", "Ge -2.031 -2.371 -1.910", "Ge 1.487 -0.591 -1.773", "F -3.379 -0.036 0.353", "O 1.597 1.926 2.256", "O -0.615 2.750 1.435", "O 1.618 -0.543 1.832", "H -0.337 1.009 -1.132", "H -3.447 -2.927 -1.706", "H -1.819 -1.752 -3.292", "H -0.934 -3.360 -1.512", "H 2.562 -1.022 -0.657", "H 1.681 -1.910 -2.647", "H 2.529 0.291 -2.602", "H 0.661 2.286 1.913", "H 1.639 0.887 2.065", "H 2.296 2.357 1.732", "H -0.889 2.170 0.677", "H -1.299 2.637 2.115", "H 2.035 -0.715 0.961", "H 0.675 -0.768 1.685"], "intermediate 4": ["O 0.361 0.984 1.756", "Ge -0.678 -0.511 0.066", "F -1.312 -1.684 -1.263", "Ge -1.832 1.513 -0.681", "Ge -1.017 -1.921 2.033", "F 2.161 1.325 -1.481", "O 1.028 -2.782 -2.186", "O 1.074 -0.587 -0.539", "O 1.336 3.133 0.393", "H 1.136 0.554 2.149", "H -2.031 2.477 0.498", "H -3.195 1.081 -1.250", "H -0.991 2.179 -1.783", "H -1.526 -3.303 1.585", "H -2.053 -1.248 2.948", "H 0.325 -2.060 2.772", "H 0.715 1.801 1.316", "H 1.284 -3.624 -1.777", "H 0.066 -2.704 -2.027", "H 1.214 -1.381 -1.116", "H 1.681 0.495 -1.086", "H 0.595 3.652 0.045", "H 1.659 2.611 -0.373"]}, "run_times": ["search by a learned potential (OrbMol-v2) plus a model of solvation, 3 runs (11 to 23 atoms): 44 to 1,420 s each on 16 vCPUs (AMD EPYC).", "convergence of saddles, with the descents to their ends, by B3LYP-D4 in C-PCM water, in PySCF, 10 runs (23 atoms): 147 to 1,751 s each on 8 vCPUs (AMD EPYC, Intel Xeon).", "relaxation of the lowest candidates by B3LYP-D4 in C-PCM water, in PySCF, 7 runs (23 atoms): 65 to 611 s each on 8 vCPUs (AMD EPYC, Intel Xeon).", "vibrations by B3LYP-D4 in C-PCM water, in PySCF, 12 runs (12 to 23 atoms): 124 to 1,796 s each on 16 vCPUs (AMD EPYC, Intel Xeon).", "def2-TZVPD single points in PySCF, in four functionals in SMD water, and in ωB97M-V also in C-PCM and a vacuum, 17 runs (2 to 23 atoms): 11 to 1,123 s each on 4 vCPUs (AMD EPYC, Intel Xeon).", "relaxation of the lowest candidates by B3LYP-D4 in C-PCM water, in PySCF, 5 runs (2 to 12 atoms): 12 to 259 s each on 4 vCPUs (AMD EPYC).", "vibrations by B3LYP-D4 in C-PCM water, in PySCF, 4 runs (2 to 11 atoms): 7 to 174 s each on 4 vCPUs (AMD EPYC).", "search by a learned potential (OrbMol-v2) plus a model of solvation, 3 runs (2 to 9 atoms): 11 to 168 s each on 4 vCPUs (AMD EPYC)."]}